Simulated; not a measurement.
{"formula": "Ti9Ta4Al11", "space_group": "Cmmm", "property": "relaxed structure and formation energy", "method": {"name": "r²SCAN", "program": "dft", "known_error": "On alloys and other crystals with few anions or none in our tests, it missed measured formation enthalpies by 0.05 eV per atom and volumes by 1.5% on average. Its competing phases and elements may have used any of our builds. Put on one zero, their energies agreed within 0.13 meV per atom in nine of ten, but about one magnetic run in fifty ended in another state."}, "notes": ["A learned potential took the relaxation's first steps, and DFT finished it. No distortion of lower symmetry was looked for, except any that an order of spins or orbitals brings, so the crystal may be unstable against one.", "The values with spin–orbit coupling rest on a further run, with no atom moved and the spins started along c. All the others leave it out.", "The hull is built from a list of measured and predicted phases of these elements, in the same method. Most of those were relaxed by a learned potential and then loosely by DFT, which in a few left the potential's cell as it was.", "In our tests the cohesive energies of 22 transition metals missed by 0.4 eV per atom on average, and a compound carries its elements' errors in proportion.", "The states at the Fermi level are averaged over about 0.1 eV.", "A label such as Ti1 counts that element's sites, in the structure's order.", "The formation energy is relative to ω-Ti (lower in r²SCAN than its usual form), bcc Ta and fcc Al.", "Our list of phases has no other structure of this formula, so none was compared.", "r²SCAN can give a metal moments that are too large, or that the real one lacks, and can choose the wrong order."], "caution": "Some of these results are doubtful; see the notes after them.", "structure": {"cell": {"a": 16.898, "b": 16.743, "c": 2.79}, "sites": [["Ti", "2a", 0, 0, 0], ["Ti", "8p", 0.1193, 0.4151, 0], ["Ti", "8p", 0.1239, 0.2477, 0], ["Ta", "8p", 0.1365, 0.0846, 0], ["Al", "2c", 0.5, 0, 0.5], ["Al", "4h", 0.2588, 0, 0.5], ["Al", "4j", 0, 0.1516, 0.5], ["Al", "4j", 0, 0.3287, 0.5], ["Al", "8q", 0.2449, 0.3322, 0.5]], "relaxed_in": "r²SCAN", "before_relaxation": {"source": "a calculated one from the Alexandria database", "space_group": "Cmmm", "cell": {"a": 16.837, "b": 16.887, "c": 2.793}, "sites": [["Ti", "2a", 0, 0, 0], ["Ti", "8p", 0.1193, 0.4149, 0], ["Ti", "8p", 0.1236, 0.2474, 0], ["Ta", "8p", 0.1371, 0.0845, 0], ["Al", "2c", 0.5, 0, 0.5], ["Al", "4h", 0.2596, 0, 0.5], ["Al", "4j", 0, 0.1508, 0.5], ["Al", "4j", 0, 0.3281, 0.5], ["Al", "8q", 0.2442, 0.3318, 0.5]]}}, "values": {"formation_energy_eV_per_atom": -0.339, "energy_above_hull_meV_per_atom": 69, "cohesive_energy_eV_per_atom": 5.07, "band_gap_eV": 0.0, "states_at_fermi_level_per_eV_per_atom": 0.53, "unenhanced_sommerfeld_coefficient_mJ_per_K2_per_mol_of_atoms": 1.25, "density_g_per_cm3": 6.11, "volume_Å3_per_atom": 16.44, "magnetic_order": "ferromagnetic", "kind_of_order_is_decided_in_this_method": false, "net_moment_μB_per_formula_unit": 2.28, "formation_energy_with_spin_orbit_eV_per_atom": -0.338, "band_gap_with_spin_orbit_eV": 0.0, "states_at_fermi_level_with_spin_orbit_per_eV_per_atom": 0.53, "dimensions_of_bonding": 3, "is_polar": false, "nearest_neighbours_Å": {"Ti–Ta": 2.71, "Al–Al": 2.76, "Ti–Ti": 2.79}, "neighbours": {"Ti1": "4 Ta at 2.71 Å, 2 Ti at 2.79 Å and 4 Al at 2.90 Å", "Ti2": "4 Ti (2 at 2.79, 1 at 2.80 and 1 at 2.84 Å) and 8 Al at 2.83 to 2.89 Å [cuboctahedron]", "Ti3": "1 Ta at 2.74 Å, 3 Ti (2 at 2.79 and 1 at 2.80 Å) and 8 Al at 2.85 to 2.99 Å [cuboctahedron]", "Ta": "2 Ti at 2.71 and 2.74 Å, 3 Ta (2 at 2.79 and 1 at 2.83 Å) and 6 Al (2 at 2.81, 2 at 2.87 and 2 at 2.92 Å)", "Al1 and Al4": "4 Al at 2.79 to 2.97 Å and 8 Ti at 2.83 to 2.86 Å [cuboctahedron]", "Al2": "4 Al (2 at 2.79 and 2 at 2.81 Å), 4 Ti at 2.86 Å and 4 Ta at 2.87 Å [cuboctahedron]", "Al3": "3 Al (2 at 2.79 and 1 at 2.97 Å), 6 Ti (2 at 2.90 and 4 at 2.99 Å) and 4 Ta at 2.92 Å", "Al5": "4 Al (1 at 2.76, 2 at 2.79 and 1 at 2.81 Å), 2 Ta at 2.81 Å and 6 Ti (2 at 2.85, 2 at 2.89 and 2 at 2.94 Å) [cuboctahedron]"}, "lowest_mixture_of_other_formulas": [{"formula": "TiAl", "space_group": "P4/mmm", "share_of_atoms": 0.75, "formation_energy_eV_per_atom": -0.444, "structure_is_from": "the Materials Project"}, {"formula": "Ta2Al", "space_group": "P4_2/mnm", "share_of_atoms": 0.25, "formation_energy_eV_per_atom": -0.302, "structure_is_from": "the Materials Project"}], "energy_above_that_mixture_meV_per_atom": 69}, "notes_on_the_results": {"notes": ["The magnetic order is undecided, since the lowest states are too close to rank with confidence."]}, "run_times": {"relaxation_and_ground_state": ["The learned potential PET-MAD, first guess at the structure, which DFT may not use (24 atoms): 16 s on 4 vCPUs (AMD EPYC).", "r²SCAN single point (24 atoms, 24 k-points, spin-polarised): 52 s on 4 vCPUs (Intel Xeon).", "r²SCAN single point, 84 runs: from 9 s to 4.0 min (both of those: 24 atoms, 112 k-points, spin-polarised, light settings) on 16 vCPUs, summing to 1.7 h.", "r²SCAN relaxation (24 atoms, 112 k-points, spin-polarised, 5 steps): 93 s on 16 vCPUs (Intel Xeon).", "r²SCAN single point, 3 runs (48 atoms, spin-polarised, light settings): from 68 s (64 k-points) to 16 min (81 k-points) on 16 vCPUs, summing to 22 min.", "r²SCAN single point with band energies (24 atoms, 312 k-points, bands at 120 k-points, spin-polarised): 89 s on 16 vCPUs (Intel Xeon).", "r²SCAN single point with density of states (24 atoms, 48 k-points, 384-point k-mesh for the density of states, spin-polarised): 30 s on 16 vCPUs (Intel Xeon).", "r²SCAN+SOC single point with density of states (24 atoms, 48 k-points, 384-point k-mesh for the density of states): 3.4 min on 16 vCPUs (Intel Xeon).", "Together these used 35 vCPU-hours."]}}